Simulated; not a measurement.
{"formula": "Cs2(OH)Br", "space_group": "P2_1/m", "property": "Bader charges", "method": {"name": "r²SCAN+rVV10, with Bader's analysis of the density", "program": "our DFT code", "known_error": "In our tests on over 100 crystals, our DFT code's and VASP's mean charges of an element differed by 0.01 e in the median, and by about 0.3 e at most, in perchlorates, where our DFT code's match a calculation with all the electrons."}, "notes": ["A Bader charge is not an oxidation state: in a salt it's usually smaller, and in an alloy it also counts how the atoms share the space.", "Our own script averages the atoms' charges, and gives any maximum of the density on a bond between two like atoms of a non-metal or metalloid to those atoms.", "The remaining notes are on the crystal's structure and ground state.", "The gap in r²SCAN+rVV10 is typically 20 to 30% too narrow, by our tests."], "values": {"mean_charges_e": {"Cs": 0.83, "O": -1.33, "H": 0.49, "Br": -0.83}, "mean_basin_volumes_Å3": {"Cs": 38.6, "O": 20.4, "H": 4.4, "Br": 44.9}}, "structure": {"cell": {"a": 7.143, "b": 4.65, "c": 9.43, "beta": 108.87}, "sites": [["Cs", "2e", 0.2057, 0.25, 0.3834], ["Cs", "2e", 0.2224, 0.25, 0.962], ["O", "2e", 0.806, 0.25, 0.8304], ["H", "2e", 0.6632, 0.25, 0.7912], ["Br", "2e", 0.6713, 0.25, 0.3024]], "relaxed_in": "r²SCAN+rVV10", "starting_structure": "a calculated one, made by putting other elements into a structure from the Materials Project or the Crystallography Open Database and relaxing it with the learned potential PET-OMat"}, "ground_state": {"method": "r²SCAN+rVV10", "program": "our DFT code", "energy_above_hull_meV_per_atom": 22, "magnetic_order": "none"}, "run_times": {"this_property": ["Our DFT code, r²SCAN+rVV10 single point with Bader charges (10 atoms, 140 k-points): 7 s on 16 vCPUs (Intel Xeon)."]}}